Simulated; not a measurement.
{"formula": "AgCrBr4", "space_group": "P2/m", "property": "refractive index and optical absorption", "method": {"name": "r²SCAN+U+rVV10 by independent particles, moved to HSE06's gap, without excitons, local fields, phonons or spin–orbit coupling", "program": "dft", "known_error": "We have no test on magnets, and in our tests on 54 other crystals with direct gaps over 1.2 eV, it missed the refractive index measured below the gap by 3% on average."}, "notes": ["In a magnet one shift for all transitions is crude, and those within an ion's own shell, which colour many such crystals, are missing. Local fields would lower the index and the absorption most for light polarised perpendicular to its layers. In our tests on four layered semiconductors, that index less the one within the layers was 0.2 to 0.6 too high, so a large birefringence may be half the real one, and a small one many times too small or of the wrong sign.", "The onsets share the error of HSE06's gap. In our tests on 44 magnetic insulators of 3d metals, HSE06 missed the measured gap, mostly an edge of absorption, by 0.7 eV on average, and was usually too wide.", "The remaining notes are on the crystal's structure and ground state.", "In our tests on five chlorides and bromides, the gap in r²SCAN with a U was up to 1.5 eV too narrow.", "r²SCAN+U+rVV10 can choose the wrong magnetic order, or give one to a crystal that really has none."], "caution": "The crystal's structure or ground state is in some doubt; see the notes after the results.", "values": {"refractive_index_at_long_wavelengths": 2.22, "electronic_permittivity": 4.92, "refractive_index_at_589_nm": 2.5, "refractive_index_at_589_nm_by_polarisation": {"at 24° from a": 2.7, "at 25° from c": 2.34, "along b": 2.63}, "birefringence_at_long_wavelengths": 0.082, "birefringence_at_589_nm": 0.356, "abbe_number": null, "onset_of_direct_absorption_at_1_per_μm_eV": 1.96, "onset_above_band_gap_eV": 0.28, "onset_of_direct_absorption_at_10_per_μm_eV": 2.02, "direct_absorption_at_589_nm_per_μm": 20, "efficiency_of_an_ideal_solar_cell_0.5_μm_thick_by_direct_absorption_percent": 19.3}, "structure": {"cell": {"a": 6.026, "b": 3.729, "c": 7.035, "beta": 89.09}, "sites": [["Ag", "1a", 0, 0, 0], ["Cr", "1f", 0, 0.5, 0.5], ["Br", "2m", 0.238, 0, 0.6364], ["Br", "2n", 0.2468, 0.5, 0.2079]], "relaxed_in": "r²SCAN+U+rVV10 (U = 1 eV on Cr)", "starting_structure": "a calculated one from the Alexandria database"}, "ground_state": {"method": "r²SCAN+U+rVV10", "program": "dft", "energy_above_hull_meV_per_atom": 54, "magnetic_order": "antiferromagnetic", "kind_of_order_is_decided_in_this_method": false}, "notes_on_the_results": {"notes": ["Every transition is moved up by 0.97 eV, which makes the least direct gap 1.96 eV, as in HSE06. The band gap in HSE06 is 1.68 eV, and without phonons nothing is absorbed between the two.", "The transition across r²SCAN+U+rVV10's least direct gap is forbidden or nearly so: its Kane energy 2|p|²/m is under 0.01 eV. No transition at that point up to 3.0 eV higher has a mean Kane energy of 1 eV. But absorption is strong just above that gap, so the transition across the least direct gap doesn't describe the edge.", "Some polarisation reaches 1 per μm at 1.96 eV, and at 2.07 eV all of them do, a spread of 0.12 eV. The first polarisation lies at 35° from a and the last at 32° from c, 86° apart.", "Up to 9 eV, the mean ε₂, smoothed by 0.1 eV, has 5 peaks, of which the lowest in energy and the most prominent are 2.8 at 2.1 eV, 3.3 at 3.9 eV, 4.4 at 6.4 eV and 4.0 at 8.0 eV.", "Light of 589 nm lies above the direct gap, so the index there is the real part of a complex one, which we haven't tested and which can change fast with the wavelength. The mean index doesn't rise from 656 nm to 486, where it is 2.60 and 2.08, so it has no Abbe number.", "Sunlight (AM1.5G) offers 23.0 mA/cm² above the band gap of 1.68 eV, of which a film 500 nm thick on a mirror, with no reflection at its front, absorbs 15.3 by direct transitions. With only the radiative loss of a perfect absorber with that gap, a film's efficiency would be 19.3%.", "The remaining notes are on the crystal's structure and ground state.", "The magnetic order is undecided, since the lowest states are too close to rank with confidence.", "The gap depends on the order: in r²SCAN+U+rVV10 and on the same k-points, another state, with a net moment of 3.0 μB per formula unit, has a gap that is 0.09 eV narrower."]}, "run_times": {"this_property": ["HSE06 single point with band energies (12 atoms, 24 k-points, bands at 8 k-points, spin-polarised): 36 s on 16 vCPUs (Intel Xeon).", "r²SCAN+U+rVV10 single point with independent-particle optics (12 atoms, 120 k-points, 60-point k-mesh for the optics, 129 bands, k·p interpolation between the k-points, spin-polarised): 1.9 min on 16 vCPUs (Intel Xeon).", "r²SCAN+U+rVV10 single point with independent-particle optics (12 atoms, 120 k-points, 1 k-point for the optics, 29 empty bands, spin-polarised): 39 s on 16 vCPUs (Intel Xeon).", "Together these used 51 vCPU-minutes."]}}